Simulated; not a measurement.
{"formula": "Nb3Au", "space_group": "Pm-3n", "property": "sound speeds, the Debye temperature, and rough estimates of the thermal conductivity", "method": {"name": "Christoffel's equation for sound, starting from the crystal as relaxed in LAK", "program": "VASP 6.6.1", "run_in": "LAK", "by_quantity": ["Debye temperature, longitudinal speed of sound, transverse speed of sound: LAK, from the elastic constants"], "in_general": "The elastic constants, from strained cells in the ground state's own method, give the speeds and the Debye temperature. Cahill's model gives the conductivity of a glass, and Slack's formula a rough one for the crystal, with no scattering calculated and the anharmonicity guessed from Poisson's ratio. In our test on 51 measured crystals, with r²SCAN's elastic constants, Slack's was typically off by a factor of 2.6, either way. The ground state's own program gives the stresses. Our own scripts fit the elastic constants to them, and apply the published formulas."}, "values": {"longitudinal_sound_speed_of_a_polycrystal_in_km/s": 5.03, "shear_sound_speed_of_a_polycrystal_in_km/s": 2.58, "Debye_mean_of_the_sound_speeds_in_km/s": 2.85, "highest_sound_speed_in_any_direction_in_km/s": 5.55, "lowest_sound_speed_in_any_direction_in_km/s": 2.18, "acoustic_impedance_of_a_polycrystal_in_MRayl": 53.7, "Debye_temperature_from_the_elastic_constants_in_K": 320, "least_lattice_thermal_conductivity_at_300_K_by_Cahill's_model_in_W/(m_K)": 0.74, "lattice_thermal_conductivity_at_300_K_by_Slack's_formula_in_W/(m_K)": null}, "structure": {"cell": {"a": 5.288}, "sites": [["Nb", "6c", 0.25, 0, 0.5], ["Au", "2a", 0, 0, 0]], "relaxed_in": "LAK", "starting_structure": "a measured one from the Crystallography Open Database"}, "notes_on_the_results": {"notes": ["Sound, from the elastic constants by VASP's LAK: in a polycrystal 5.03 km/s lengthwise and 2.58 in shear, from a bulk modulus of 175 GPa, a shear modulus of 71.1 GPa and a density of 10.68 g/cm³. Its acoustic impedance is 53.7 MRayl.", "The three waves' speeds in km/s are 5.55, 2.18 and 2.18 along a. Over all directions they range from 2.18 to 5.55.", "Debye temperature: 320 K, from a mean speed of 2.85 km/s, which is over the single crystal's directions and weights the slowest waves most.", "Cahill's model gives 0.74 W/(m K) at 300 K for the conductivity that its lattice would have as a glass, which is roughly the least that it could have.", "In LAK it is a metal, whose electrons carry and scatter heat, so Slack's estimate is left out."]}, "run_times": {"this_calculation": ["The learned potential PET-OMat, finite-difference Hessian to precondition DFT's relaxation, 3 runs (8 atoms): 1 to 8 s each on 4 vCPUs (AMD EPYC), summing to 17 s.", "VASP, LAK relaxation in a fixed cell for the elastic constants, 2 runs (8 atoms, 13×13×13 k-mesh, spin-polarised, 4 steps): 90 min to 2.0 h each on 32 vCPUs (AMD EPYC).", "VASP, LAK relaxation in a fixed cell for the elastic constants (8 atoms, 13×13×13 k-mesh, spin-polarised, 1 step): 9.2 min on 16 vCPUs (AMD EPYC).", "Together these used 114 vCPU-hours."]}}